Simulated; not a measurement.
{"material": "monolayer GaSe on 1T-TaSe₂", "family": "contacts to monolayer semiconductors", "design": {"channel": "GaSe", "contact": "1T-TaSe2", "face": null}, "system": "monolayer GaSe on 1T-TaSe₂", "channel": "GaSe", "contact": "1T-TaSe₂", "contact_structure": "1T", "contact_face": "(0001)", "method": "One unstrained sheet on a slab of the contact, relaxed in r²SCAN+rVV10 by our DFT code, with 0.1 eV of Gaussian smearing, from a structure that the learned potential PET-MAD had chosen and relaxed. The Fermi level and the electrostatic potential are from r²SCAN+rVV10 single points in our DFT code. The work of separation is from r²SCAN+rVV10 single points on the whole and its two parts, in our DFT code. The free sheet's HSE06 band edges, from our DFT code, with corrections for spin–orbit coupling and the k-mesh from r²SCAN+rVV10 in VASP 6.6.1 (our patched build), are placed by the electrostatic potential at the sheet's innermost atoms. The values are the cells' weighted mean. The contact's top face has distorted and its underside hasn't, so the change in the vacuum level is counted from that top face, with the sheet removed and the contact's atoms left in place. That face's work function is from a single point on each bare slab, in r²SCAN+rVV10 in our DFT code, and wasn't checked against experiment.", "check_against_measurements": {"summary": "Against published spectra of 18 monolayers on clean conductors (such as those of Bruix et al.), hole barriers were 0.20 eV off (root mean square, and 0.64 at worst), and the change from one channel to another 0.13 eV off, while three monolayer transistors' electron barriers (Xing et al. and Liu et al.) were 0.16 to 0.63 eV under the calculated ones. The change from one contact to another is much less sure: in those spectra it was 0.23 eV off, no better than predicting no change (0.20), and in devices, mostly of thicker flakes that were calculated as one sheet, it was 0.34 eV off against 0.42, a gain that rests on one laboratory's series, with only 5 of 14 large calculated changes measured at half their size or more. One more measured contact gave no result, as its relaxation didn't settle. A later comparison, with one spectrum each of MoSSe, WSSe, PtTe₂, phosphorene, arsenene and PbI₂ (such as that of Sakano et al.), was worse: their hole barriers were 0.38 eV off (0.73 for phosphorene), and a change of channel 0.41 eV, against 0.73 for predicting none. Beyond those, only the dichalcogenides of Mo and W, PtSe₂, InSe and GaSe were compared. The other properties, the metallic compounds and most of the other contacts weren't.", "properties": {"electron barrier": {"bar": "missed, with an error of 0.23 eV in a change of contact in spectra, against 0.20 for predicting no change, though it met the bar in devices and, over all the spectra, for a change of channel", "least_change_taken_as_resolved": "0.45 eV"}, "hole barrier": {"bar": "missed, with an error of 0.23 eV in a change of contact in spectra, against 0.20 for predicting no change, though it met the bar in devices and, over all the spectra, for a change of channel", "least_change_taken_as_resolved": "0.45 eV"}}, "failed": {"a barrier's change between two contacts, against spectra": "an error in a change of 0.23 eV, against a bar of 0.40 and 0.20 for predicting no change, though it beat that against devices"}}, "limits": "This is an ideal, clean and static contact to an undoped sheet, unlike a metal that is evaporated straight onto one. The free sheet's edges are moved rigidly, which leaves out the contact's screening of the gap and the mixing of their states. Barriers read from transistors can be far lower. Only pure Fe, Co and Ni have spin, and no charge density wave is looked for, though a contact's free top layer can relax into one. The sheet can shift one thin slab's work function by up to about 0.3 eV.", "definitions": "The electron barrier is the sheet's conduction edge less the Fermi level, and the hole barrier the Fermi level less its valence edge. The spacing is between the two facing planes of atoms. The work of separation parts the two without letting either relax.", "free_sheet": {"structure": "GaSe type", "lattice_A": [3.75, 3.75], "ionisation_energy_eV": 6.312, "electron_affinity_eV": 3.324}, "values": {"electron_barrier_eV": 1.584, "hole_barrier_eV": 1.404, "work_function_of_slab_underside_eV": 4.849, "work_function_of_bare_top_face_eV": 5.068, "vacuum_level_change_on_adding_sheet_eV": -0.155, "rigid_work_of_separation_J_per_m2": 0.243, "spacing_between_outer_planes_A": 3.473}, "cells": [{"contact_thickness": "2 layers", "contact_strains": [0.0336, 0.0336], "area_A2": 146.16, "weight": 0.276, "values": {"electron_barrier_eV": 1.538, "hole_barrier_eV": 1.45, "work_function_of_slab_underside_eV": 4.885, "work_function_of_bare_top_face_eV": 4.996, "vacuum_level_change_on_adding_sheet_eV": -0.133, "rigid_work_of_separation_J_per_m2": 0.236, "spacing_between_outer_planes_A": 3.463}, "largest_force_eV_per_A": 0.028, "structure_from_learned_potential": {"cell_A": [[-0.0, 12.991, 0.0], [-11.251, -6.496, 0.0], [0.0, 0.0, 31.712]], "symbols": ["Ga", "Ga", "Se", "Se", "Ga", "Ga", "Se", "Se", "Ga", "Ga", "Se", "Se", "Ga", "Ga", "Se", "Se", "Ga", "Ga", "Se", "Se", "Ga", "Ga", "Se", "Se", "Ga", "Ga", "Se", "Se", "Ga", "Ga", "Se", "Se", "Ga", "Ga", "Se", "Se", "Ga", "Ga", "Se", "Se", "Ga", "Ga", "Se", "Se", "Ga", "Ga", "Se", "Se", "Se", "Se", "Se", "Se", "Se", "Se", "Se", "Se", "Se", "Se", "Se", "Se", "Se", "Ta", "Ta", "Ta", "Ta", "Ta", "Ta", "Ta", "Ta", "Ta", "Ta", "Ta", "Ta", "Ta", "Se", "Se", "Se", "Se", "Se", "Se", "Se", "Se", "Se", "Se", "Se", "Se", "Se", "Se", "Se", "Se", "Se", "Se", "Se", "Se", "Se", "Se", "Se", "Se", "Se", "Se", "Ta", "Ta", "Ta", "Ta", "Ta", "Ta", "Ta", "Ta", "Ta", "Ta", "Ta", "Ta", "Ta", "Se", "Se", "Se", "Se", "Se", "Se", "Se", "Se", "Se", "Se", "Se", "Se", "Se"], "positions_A": [[-11.346, 5.086, 23.545], [-11.339, 5.093, 21.102], [-11.351, 7.254, 24.708], [-11.358, 7.263, 19.948], [-7.601, 5.086, 23.541], [-7.602, 5.089, 21.096], [-7.604, 7.251, 24.712], [-7.6, 7.252, 19.929], [-9.474, 8.334, 23.538], [-9.472, 8.342, 21.093], [-9.48, 10.502, 24.702], [-9.481, 10.497, 19.912], [-11.354, 11.581, 23.526], [-11.355, 11.58, 21.076], [-11.348, 13.744, 24.7], [-11.346, 13.748, 19.914], [-5.727, 8.326, 23.542], [-5.724, 8.32, 21.098], [-5.733, 10.495, 24.708], [-5.719, 10.482, 19.937], [-7.604, 11.577, 23.531], [-7.604, 11.572, 21.082], [-7.606, 13.741, 24.704], [-7.602, 13.736, 19.919], [-9.475, 14.829, 23.529], [-9.475, 14.83, 21.08], [-9.473, 16.99, 24.709], [-9.471, 17.004, 19.927], [-1.976, 8.328, 23.537], [-1.97, 8.32, 21.092], [-1.972, 10.495, 24.707], [-1.963, 10.499, 19.955], [-3.854, 11.575, 23.548], [-3.852, 11.566, 21.107], [-3.855, 13.746, 24.706], [-3.861, 13.737, 19.961], [-5.734, 14.83, 23.542], [-5.744, 14.827, 21.098], [-5.728, 16.994, 24.712], [-5.735, 16.991, 19.932], [-1.979, 14.833, 23.546], [-1.986, 14.837, 21.103], [-1.976, 17.001, 24.705], [-1.992, 16.996, 19.929], [-3.857, 18.078, 23.54], [-3.861, 18.076, 21.095], [-3.85, 20.242, 24.712], [-3.847, 20.237, 19.928], [-2.6, 10.497, 16.441], [-1.729, 6.996, 16.488], [-0.844, 3.491, 16.475], [0.012, -0.015, 16.446], [-5.192, 8.002, 16.475], [-4.308, 4.503, 16.476], [-3.441, 1.005, 16.436], [-7.776, 5.491, 16.48], [-6.905, 2.01, 16.477], [-6.051, -1.483, 16.463], [-10.382, 2.991, 16.478], [-9.509, -0.497, 16.5], [-8.642, -4.003, 16.482], [-4.634, 9.993, 14.883], [-3.743, 6.507, 14.894], [-2.864, 3.028, 14.886], [-2.007, -0.499, 14.87], [-7.21, 7.493, 14.891], [-6.331, 4.008, 14.89], [-5.489, 0.518, 14.884], [-9.782, 4.977, 14.889], [-8.933, 1.492, 14.905], [-8.09, -1.99, 14.902], [-1.142, 8.977, 14.894], [-0.273, 5.509, 14.908], [-10.652, -4.488, 14.892], [-3.168, 8.497, 13.32], [-2.29, 5.011, 13.321], [-1.426, 1.507, 13.317], [-0.561, 10.982, 13.319], [-5.758, 6.001, 13.319], [-4.888, 2.508, 13.317], [-4.037, -0.997, 13.316], [-8.349, 3.488, 13.321], [-7.497, 0.0, 13.321], [-6.64, -3.496, 13.32], [-10.948, 0.997, 13.324], [-10.09, -2.493, 13.322], [-9.221, 6.988, 13.32], [-2.596, 10.493, 10.152], [-1.731, 6.995, 10.152], [-0.865, 3.498, 10.152], [0.0, 0.0, 10.152], [-5.193, 7.995, 10.152], [-4.327, 4.497, 10.152], [-3.462, 0.999, 10.152], [-7.789, 5.496, 10.152], [-6.924, 1.999, 10.152], [-6.058, -1.499, 10.152], [-10.385, 2.998, 10.152], [-9.52, -0.5, 10.152], [-8.654, -3.997, 10.152], [-4.616, 9.993, 8.574], [-3.75, 6.496, 8.574], [-2.885, 2.998, 8.574], [-2.019, -0.5, 8.574], [-7.212, 7.495, 8.574], [-6.347, 3.997, 8.574], [-5.481, 0.5, 8.574], [-9.808, 4.997, 8.574], [-8.943, 1.499, 8.574], [-8.077, -1.999, 8.574], [-1.154, 8.994, 8.574], [-0.288, 5.496, 8.574], [-10.674, -4.497, 8.574], [-3.173, 8.494, 7.0], [-2.308, 4.997, 7.0], [-1.442, 1.499, 7.0], [-0.577, 10.993, 7.0], [-5.77, 5.996, 7.0], [-4.904, 2.498, 7.0], [-4.039, -0.999, 7.0], [-8.366, 3.498, 7.0], [-7.5, 0.0, 7.0], [-6.635, -3.498, 7.0], [-10.962, 0.999, 7.0], [-10.097, -2.498, 7.0], [-9.231, 6.995, 7.0]]}, "structure_after_dft": {"cell_A": [[-0.0, 12.991, 0.0], [-11.251, -6.496, 0.0], [0.0, 0.0, 31.712]], "symbols": ["Ga", "Ga", "Se", "Se", "Ga", "Ga", "Se", "Se", "Ga", "Ga", "Se", "Se", "Ga", "Ga", "Se", "Se", "Ga", "Ga", "Se", "Se", "Ga", "Ga", "Se", "Se", "Ga", "Ga", "Se", "Se", "Ga", "Ga", "Se", "Se", "Ga", "Ga", "Se", "Se", "Ga", "Ga", "Se", "Se", "Ga", "Ga", "Se", "Se", "Ga", "Ga", "Se", "Se", "Se", "Se", "Se", "Se", "Se", "Se", "Se", "Se", "Se", "Se", "Se", "Se", "Se", "Ta", "Ta", "Ta", "Ta", "Ta", "Ta", "Ta", "Ta", "Ta", "Ta", "Ta", "Ta", "Ta", "Se", "Se", "Se", "Se", "Se", "Se", "Se", "Se", "Se", "Se", "Se", "Se", "Se", "Se", "Se", "Se", "Se", "Se", "Se", "Se", "Se", "Se", "Se", "Se", "Se", "Se", "Ta", "Ta", "Ta", "Ta", "Ta", "Ta", "Ta", "Ta", "Ta", "Ta", "Ta", "Ta", "Ta", "Se", "Se", "Se", "Se", "Se", "Se", "Se", "Se", "Se", "Se", "Se", "Se", "Se"], "positions_A": [[-11.353, 5.071, 23.518], [-11.352, 5.075, 21.089], [-11.354, 7.24, 24.668], [-11.36, 7.242, 19.931], [-7.599, 5.074, 23.513], [-7.595, 5.08, 21.08], [-7.605, 7.236, 24.676], [-7.601, 7.238, 19.906], [-9.475, 8.32, 23.507], [-9.473, 8.321, 21.074], [-9.484, 10.482, 24.67], [-9.481, 10.477, 19.896], [-11.354, 11.562, 23.498], [-11.353, 11.561, 21.064], [-11.354, 13.726, 24.661], [-11.347, 13.736, 19.92], [-5.727, 8.307, 23.511], [-5.723, 8.301, 21.079], [-5.73, 10.476, 24.667], [-5.721, 10.466, 19.932], [-7.607, 11.556, 23.508], [-7.608, 11.549, 21.076], [-7.605, 13.723, 24.667], [-7.604, 13.718, 19.928], [-9.477, 14.814, 23.511], [-9.475, 14.816, 21.081], [-9.474, 16.979, 24.671], [-9.471, 16.99, 19.932], [-1.981, 8.315, 23.508], [-1.98, 8.312, 21.075], [-1.976, 10.477, 24.676], [-1.968, 10.483, 19.924], [-3.85, 11.56, 23.517], [-3.848, 11.557, 21.087], [-3.856, 13.729, 24.671], [-3.862, 13.724, 19.935], [-5.732, 14.815, 23.514], [-5.736, 14.815, 21.084], [-5.728, 16.979, 24.676], [-5.736, 16.973, 19.906], [-1.983, 14.816, 23.513], [-1.986, 14.82, 21.083], [-1.98, 16.984, 24.664], [-1.99, 16.98, 19.911], [-3.86, 18.061, 23.504], [-3.862, 18.061, 21.07], [-3.852, 20.222, 24.673], [-3.85, 20.221, 19.902], [-2.598, 10.463, 16.299], [-1.635, 7.03, 16.563], [-0.928, 3.582, 16.374], [0.105, 0.028, 16.367], [-5.185, 8.024, 16.328], [-4.368, 4.544, 16.355], [-3.486, 0.922, 16.325], [-7.821, 5.405, 16.554], [-7.007, 2.001, 16.577], [-6.142, -1.393, 16.538], [-10.345, 2.933, 16.59], [-9.511, -0.432, 16.695], [-8.605, -3.948, 16.354], [-4.902, 10.231, 14.827], [-3.429, 6.674, 14.838], [-3.198, 2.905, 14.885], [-1.724, -0.664, 14.868], [-7.228, 7.165, 14.862], [-6.523, 3.829, 14.87], [-5.773, 0.594, 14.846], [-9.762, 4.717, 14.876], [-8.991, 1.384, 14.88], [-8.204, -1.682, 14.893], [-0.894, 8.893, 14.855], [-0.045, 5.707, 14.891], [-10.63, -4.141, 14.902], [-3.147, 8.613, 13.343], [-2.245, 4.998, 13.404], [-1.429, 1.524, 13.397], [-0.505, 10.92, 13.182], [-5.695, 5.943, 13.362], [-4.996, 2.487, 13.18], [-4.053, -0.922, 13.369], [-8.391, 3.407, 13.188], [-7.56, 0.051, 13.118], [-6.749, -3.494, 13.378], [-10.907, 1.014, 13.114], [-10.078, -2.387, 13.185], [-9.258, 6.968, 13.408], [-2.596, 10.493, 10.213], [-1.731, 6.995, 10.213], [-0.865, 3.498, 10.213], [0.0, 0.0, 10.213], [-5.193, 7.995, 10.213], [-4.327, 4.497, 10.213], [-3.462, 0.999, 10.213], [-7.789, 5.496, 10.213], [-6.924, 1.999, 10.213], [-6.058, -1.499, 10.213], [-10.385, 2.998, 10.213], [-9.52, -0.5, 10.213], [-8.654, -3.997, 10.213], [-4.616, 9.993, 8.632], [-3.75, 6.496, 8.632], [-2.885, 2.998, 8.632], [-2.019, -0.5, 8.632], [-7.212, 7.495, 8.632], [-6.347, 3.997, 8.632], [-5.481, 0.5, 8.632], [-9.808, 4.997, 8.632], [-8.943, 1.499, 8.632], [-8.077, -1.999, 8.632], [-1.154, 8.994, 8.632], [-0.288, 5.496, 8.632], [-10.674, -4.497, 8.632], [-3.173, 8.494, 7.045], [-2.308, 4.997, 7.045], [-1.442, 1.499, 7.045], [-0.577, 10.993, 7.045], [-5.77, 5.996, 7.045], [-4.904, 2.498, 7.045], [-4.039, -0.999, 7.045], [-8.366, 3.498, 7.045], [-7.5, 0.0, 7.045], [-6.635, -3.498, 7.045], [-10.962, 0.999, 7.045], [-10.097, -2.498, 7.045], [-9.231, 6.995, 7.045]]}}, {"contact_thickness": "2 layers", "contact_strains": [-0.0128, -0.0128], "area_A2": 194.88, "weight": 0.724, "values": {"electron_barrier_eV": 1.601, "hole_barrier_eV": 1.386, "work_function_of_slab_underside_eV": 4.835, "work_function_of_bare_top_face_eV": 5.096, "vacuum_level_change_on_adding_sheet_eV": -0.163, "rigid_work_of_separation_J_per_m2": 0.246, "spacing_between_outer_planes_A": 3.476}, "largest_force_eV_per_A": 0.063, "structure_from_learned_potential": {"cell_A": [[15.001, 0.0, 0.0], [-7.5, 12.991, 0.0], [0.0, 0.0, 32.061]], "symbols": ["Ga", "Ga", "Se", "Se", "Ga", "Ga", "Se", "Se", "Ga", "Ga", "Se", "Se", "Ga", "Ga", "Se", "Se", "Ga", "Ga", "Se", "Se", "Ga", "Ga", "Se", "Se", "Ga", "Ga", "Se", "Se", "Ga", "Ga", "Se", "Se", "Ga", "Ga", "Se", "Se", "Ga", "Ga", "Se", "Se", "Ga", "Ga", "Se", "Se", "Ga", "Ga", "Se", "Se", "Ga", "Ga", "Se", "Se", "Ga", "Ga", "Se", "Se", "Ga", "Ga", "Se", "Se", "Ga", "Ga", "Se", "Se", "Se", "Se", "Se", "Se", "Se", "Se", "Se", "Se", "Se", "Se", "Se", "Se", "Se", "Se", "Se", "Se", "Se", "Se", "Se", "Ta", "Ta", "Ta", "Ta", "Ta", "Ta", "Ta", "Ta", "Ta", "Ta", "Ta", "Ta", "Ta", "Ta", "Ta", "Ta", "Ta", "Ta", "Ta", "Se", "Se", "Se", "Se", "Se", "Se", "Se", "Se", "Se", "Se", "Se", "Se", "Se", "Se", "Se", "Se", "Se", "Se", "Se", "Se", "Se", "Se", "Se", "Se", "Se", "Se", "Se", "Se", "Se", "Se", "Se", "Se", "Se", "Se", "Se", "Se", "Se", "Se", "Ta", "Ta", "Ta", "Ta", "Ta", "Ta", "Ta", "Ta", "Ta", "Ta", "Ta", "Ta", "Ta", "Ta", "Ta", "Ta", "Ta", "Ta", "Ta", "Se", "Se", "Se", "Se", "Se", "Se", "Se", "Se", "Se", "Se", "Se", "Se", "Se", "Se", "Se", "Se", "Se", "Se", "Se"], "positions_A": [[5.035, 7.448, 23.887], [5.033, 7.445, 21.445], [5.04, 9.617, 25.05], [5.038, 9.604, 20.278], [3.164, 10.698, 23.882], [3.166, 10.697, 21.437], [3.162, 12.865, 25.052], [3.171, 12.863, 20.283], [1.286, 13.944, 23.878], [1.288, 13.94, 21.434], [1.285, 16.115, 25.037], [1.288, 16.114, 20.287], [-0.595, 17.196, 23.872], [-0.6, 17.195, 21.428], [-0.584, 19.36, 25.045], [-0.599, 19.361, 20.268], [8.789, 7.447, 23.867], [8.788, 7.442, 21.42], [8.792, 9.615, 25.034], [8.8, 9.618, 20.273], [6.912, 10.697, 23.872], [6.914, 10.692, 21.428], [6.918, 12.864, 25.041], [6.9, 12.864, 20.277], [5.038, 13.951, 23.888], [5.035, 13.953, 21.445], [5.037, 16.114, 25.061], [5.04, 16.112, 20.27], [3.167, 17.196, 23.88], [3.169, 17.197, 21.435], [3.161, 19.362, 25.048], [3.161, 19.353, 20.256], [12.531, 7.454, 23.873], [12.527, 7.454, 21.428], [12.537, 9.616, 25.051], [12.542, 9.617, 20.264], [10.669, 10.7, 23.872], [10.672, 10.703, 21.428], [10.662, 12.867, 25.036], [10.665, 12.871, 20.268], [8.787, 13.951, 23.866], [8.785, 13.953, 21.418], [8.794, 16.11, 25.048], [8.783, 16.114, 20.246], [6.914, 17.184, 23.886], [6.916, 17.176, 21.443], [6.911, 19.361, 25.035], [6.916, 19.351, 20.306], [16.294, 7.454, 23.881], [16.299, 7.456, 21.437], [16.288, 9.619, 25.051], [16.284, 9.624, 20.279], [14.409, 10.7, 23.883], [14.408, 10.701, 21.439], [14.41, 12.868, 25.05], [14.417, 12.86, 20.269], [12.539, 13.949, 23.874], [12.541, 13.95, 21.429], [12.533, 16.115, 25.042], [12.535, 16.107, 20.254], [10.66, 17.194, 23.864], [10.657, 17.194, 21.412], [10.662, 19.353, 25.051], [10.666, 19.368, 20.262], [-4.339, 11.554, 16.886], [-3.947, 8.216, 16.989], [-1.224, 10.317, 16.798], [1.633, 12.279, 16.994], [-0.842, 6.878, 16.847], [1.897, 8.945, 16.753], [4.733, 11.02, 16.98], [-0.442, 3.438, 16.769], [2.343, 5.51, 16.72], [5.168, 7.561, 16.77], [7.869, 9.51, 16.786], [0.001, -0.092, 16.73], [2.743, 2.011, 16.725], [5.592, 4.108, 16.717], [8.344, 6.196, 16.883], [5.922, 0.637, 16.769], [8.78, 2.779, 16.726], [11.521, 4.808, 16.794], [11.791, 1.33, 16.981], [-3.268, 9.891, 15.145], [-2.85, 6.793, 15.145], [-0.292, 8.705, 15.132], [2.864, 10.86, 15.178], [0.223, 5.395, 15.113], [3.205, 7.526, 15.211], [5.788, 9.627, 15.182], [0.578, 1.763, 15.202], [3.57, 3.879, 15.172], [6.55, 6.003, 15.12], [9.263, 7.957, 15.145], [-6.174, 11.128, 15.136], [3.885, 0.21, 15.124], [6.891, 2.332, 15.201], [9.643, 4.834, 15.139], [-0.095, 12.078, 15.187], [9.931, 0.962, 15.173], [12.469, 2.93, 15.183], [5.347, 12.787, 15.165], [-2.295, 11.802, 13.576], [-2.023, 8.468, 13.344], [0.837, 10.454, 13.524], [3.555, 12.536, 13.342], [1.176, 7.115, 13.565], [3.939, 9.175, 13.456], [6.731, 11.235, 13.524], [1.543, 3.654, 13.616], [4.369, 5.739, 13.62], [7.117, 7.847, 13.577], [-5.126, 9.742, 13.342], [1.936, 0.197, 13.557], [4.754, 2.237, 13.618], [7.551, 4.32, 13.568], [10.318, 6.427, 13.333], [7.95, 0.891, 13.437], [10.596, 2.953, 13.54], [-1.665, 4.984, 13.582], [13.777, 1.57, 13.448], [-4.342, 11.624, 10.307], [-3.948, 8.205, 10.307], [-1.184, 10.256, 10.307], [1.579, 12.308, 10.307], [-0.79, 6.838, 10.307], [1.974, 8.889, 10.307], [4.737, 10.94, 10.307], [-0.395, 3.419, 10.307], [2.369, 5.47, 10.307], [5.132, 7.521, 10.307], [7.895, 9.572, 10.307], [0.0, 0.0, 10.307], [2.763, 2.051, 10.307], [5.527, 4.102, 10.307], [8.29, 6.154, 10.307], [5.921, 0.684, 10.307], [8.685, 2.735, 10.307], [11.448, 4.786, 10.307], [11.843, 1.368, 10.307], [-3.158, 10.028, 8.655], [-2.763, 6.61, 8.655], [0.0, 8.661, 8.655], [2.763, 10.712, 8.655], [0.395, 5.242, 8.655], [3.158, 7.293, 8.655], [5.921, 9.345, 8.655], [0.79, 1.823, 8.655], [3.553, 3.875, 8.655], [6.316, 5.926, 8.655], [9.08, 7.977, 8.655], [-6.316, 11.396, 8.655], [3.948, 0.456, 8.655], [6.711, 2.507, 8.655], [9.474, 4.558, 8.655], [-0.395, 12.08, 8.655], [9.869, 1.14, 8.655], [12.632, 3.191, 8.655], [5.527, 12.763, 8.655], [-2.369, 11.852, 7.0], [-1.974, 8.433, 7.0], [0.79, 10.484, 7.0], [3.553, 12.535, 7.0], [1.184, 7.065, 7.0], [3.948, 9.117, 7.0], [6.711, 11.168, 7.0], [1.579, 3.647, 7.0], [4.342, 5.698, 7.0], [7.106, 7.749, 7.0], [-5.132, 9.8, 7.0], [1.974, 0.228, 7.0], [4.737, 2.279, 7.0], [7.5, 4.33, 7.0], [10.264, 6.382, 7.0], [7.895, 0.912, 7.0], [10.659, 2.963, 7.0], [-1.579, 5.014, 7.0], [13.817, 1.595, 7.0]]}, "structure_after_dft": {"cell_A": [[15.001, 0.0, 0.0], [-7.5, 12.991, 0.0], [0.0, 0.0, 32.061]], "symbols": ["Ga", "Ga", "Se", "Se", "Ga", "Ga", "Se", "Se", "Ga", "Ga", "Se", "Se", "Ga", "Ga", "Se", "Se", "Ga", "Ga", "Se", "Se", "Ga", "Ga", "Se", "Se", "Ga", "Ga", "Se", "Se", "Ga", "Ga", "Se", "Se", "Ga", "Ga", "Se", "Se", "Ga", "Ga", "Se", "Se", "Ga", "Ga", "Se", "Se", "Ga", "Ga", "Se", "Se", "Ga", "Ga", "Se", "Se", "Ga", "Ga", "Se", "Se", "Ga", "Ga", "Se", "Se", "Ga", "Ga", "Se", "Se", "Se", "Se", "Se", "Se", "Se", "Se", "Se", "Se", "Se", "Se", "Se", "Se", "Se", "Se", "Se", "Se", "Se", "Se", "Se", "Ta", "Ta", "Ta", "Ta", "Ta", "Ta", "Ta", "Ta", "Ta", "Ta", "Ta", "Ta", "Ta", "Ta", "Ta", "Ta", "Ta", "Ta", "Ta", "Se", "Se", "Se", "Se", "Se", "Se", "Se", "Se", "Se", "Se", "Se", "Se", "Se", "Se", "Se", "Se", "Se", "Se", "Se", "Se", "Se", "Se", "Se", "Se", "Se", "Se", "Se", "Se", "Se", "Se", "Se", "Se", "Se", "Se", "Se", "Se", "Se", "Se", "Ta", "Ta", "Ta", "Ta", "Ta", "Ta", "Ta", "Ta", "Ta", "Ta", "Ta", "Ta", "Ta", "Ta", "Ta", "Ta", "Ta", "Ta", "Ta", "Se", "Se", "Se", "Se", "Se", "Se", "Se", "Se", "Se", "Se", "Se", "Se", "Se", "Se", "Se", "Se", "Se", "Se", "Se"], "positions_A": [[5.041, 7.44, 23.853], [5.041, 7.438, 21.422], [5.043, 9.608, 25.009], [5.044, 9.595, 20.258], [3.168, 10.689, 23.847], [3.169, 10.688, 21.414], [3.166, 12.856, 25.007], [3.174, 12.857, 20.265], [1.289, 13.936, 23.848], [1.291, 13.933, 21.417], [1.289, 16.107, 24.998], [1.295, 16.106, 20.271], [-0.588, 17.19, 23.84], [-0.591, 17.19, 21.408], [-0.581, 19.352, 25.007], [-0.593, 19.354, 20.246], [8.791, 7.441, 23.838], [8.792, 7.439, 21.403], [8.795, 9.608, 24.997], [8.802, 9.613, 20.257], [6.916, 10.689, 23.844], [6.918, 10.687, 21.412], [6.921, 12.857, 25.0], [6.906, 12.857, 20.263], [5.041, 13.947, 23.854], [5.039, 13.949, 21.423], [5.042, 16.107, 25.022], [5.044, 16.105, 20.244], [3.173, 17.188, 23.85], [3.176, 17.189, 21.418], [3.164, 19.354, 25.007], [3.164, 19.344, 20.243], [12.535, 7.446, 23.842], [12.53, 7.447, 21.41], [12.541, 9.609, 25.008], [12.544, 9.611, 20.247], [10.671, 10.696, 23.843], [10.674, 10.697, 21.412], [10.666, 12.862, 24.999], [10.669, 12.863, 20.248], [8.792, 13.944, 23.836], [8.792, 13.946, 21.402], [8.798, 16.104, 25.005], [8.788, 16.107, 20.229], [6.917, 17.177, 23.85], [6.918, 17.17, 21.419], [6.916, 19.353, 24.992], [6.92, 19.343, 20.284], [16.298, 7.447, 23.846], [16.303, 7.45, 21.415], [16.292, 9.61, 25.008], [16.288, 9.615, 20.255], [14.415, 10.694, 23.849], [14.414, 10.693, 21.416], [14.414, 12.858, 25.01], [14.422, 12.853, 20.246], [12.545, 13.939, 23.84], [12.548, 13.939, 21.407], [12.538, 16.106, 24.997], [12.542, 16.099, 20.238], [10.664, 17.188, 23.831], [10.664, 17.188, 21.393], [10.666, 19.346, 25.007], [10.672, 19.36, 20.242], [-4.366, 11.554, 16.809], [-3.95, 8.217, 17.004], [-1.235, 10.316, 16.757], [1.622, 12.296, 16.94], [-0.847, 6.91, 16.794], [1.908, 8.969, 16.679], [4.717, 11.012, 16.934], [-0.455, 3.45, 16.733], [2.334, 5.531, 16.661], [5.166, 7.567, 16.736], [7.866, 9.506, 16.754], [-0.033, -0.09, 16.671], [2.73, 2.011, 16.674], [5.589, 4.113, 16.668], [8.361, 6.18, 16.823], [5.928, 0.646, 16.721], [8.786, 2.755, 16.675], [11.507, 4.814, 16.77], [11.801, 1.334, 16.94], [-3.28, 9.825, 15.119], [-2.893, 6.818, 15.121], [-0.25, 8.738, 15.076], [2.865, 10.908, 15.107], [0.206, 5.427, 15.071], [3.23, 7.54, 15.152], [5.792, 9.61, 15.145], [0.54, 1.785, 15.164], [3.56, 3.884, 15.148], [6.556, 6.019, 15.082], [9.317, 7.979, 15.122], [-6.243, 11.139, 15.085], [3.89, 0.22, 15.08], [6.887, 2.341, 15.155], [9.643, 4.768, 15.088], [-0.116, 12.056, 15.142], [9.98, 0.946, 15.109], [12.454, 2.976, 15.15], [5.302, 12.772, 15.104], [-2.31, 11.78, 13.55], [-2.019, 8.452, 13.309], [0.837, 10.463, 13.451], [3.551, 12.542, 13.25], [1.174, 7.12, 13.512], [3.953, 9.19, 13.407], [6.712, 11.235, 13.464], [1.53, 3.659, 13.583], [4.373, 5.744, 13.58], [7.139, 7.856, 13.55], [-5.125, 9.759, 13.305], [1.935, 0.204, 13.529], [4.752, 2.244, 13.58], [7.539, 4.33, 13.522], [10.293, 6.417, 13.304], [7.942, 0.88, 13.412], [10.596, 2.945, 13.469], [-1.688, 5.005, 13.549], [13.753, 1.587, 13.419], [-4.342, 11.624, 10.38], [-3.948, 8.205, 10.38], [-1.184, 10.256, 10.38], [1.579, 12.308, 10.38], [-0.79, 6.838, 10.38], [1.974, 8.889, 10.38], [4.737, 10.94, 10.38], [-0.395, 3.419, 10.38], [2.369, 5.47, 10.38], [5.132, 7.521, 10.38], [7.895, 9.572, 10.38], [0.0, 0.0, 10.38], [2.763, 2.051, 10.38], [5.527, 4.102, 10.38], [8.29, 6.154, 10.38], [5.921, 0.684, 10.38], [8.685, 2.735, 10.38], [11.448, 4.786, 10.38], [11.843, 1.368, 10.38], [-3.158, 10.028, 8.732], [-2.763, 6.61, 8.732], [0.0, 8.661, 8.732], [2.763, 10.712, 8.732], [0.395, 5.242, 8.732], [3.158, 7.293, 8.732], [5.921, 9.345, 8.732], [0.79, 1.823, 8.732], [3.553, 3.875, 8.732], [6.316, 5.926, 8.732], [9.08, 7.977, 8.732], [-6.316, 11.396, 8.732], [3.948, 0.456, 8.732], [6.711, 2.507, 8.732], [9.474, 4.558, 8.732], [-0.395, 12.08, 8.732], [9.869, 1.14, 8.732], [12.632, 3.191, 8.732], [5.527, 12.763, 8.732], [-2.369, 11.852, 7.074], [-1.974, 8.433, 7.074], [0.79, 10.484, 7.074], [3.553, 12.535, 7.074], [1.184, 7.065, 7.074], [3.948, 9.117, 7.074], [6.711, 11.168, 7.074], [1.579, 3.647, 7.074], [4.342, 5.698, 7.074], [7.106, 7.749, 7.074], [-5.132, 9.8, 7.074], [1.974, 0.228, 7.074], [4.737, 2.279, 7.074], [7.5, 4.33, 7.074], [10.264, 6.382, 7.074], [7.895, 0.912, 7.074], [10.659, 2.963, 7.074], [-1.579, 5.014, 7.074], [13.817, 1.595, 7.074]]}}], "notes_on_the_results": {"notes": ["in the first cell, the contact's top layer has distorted, by up to 0.37 Å, as in a charge density wave that fits this cell or by the sheet's pull, while the slab's bottom was held flat, so the barriers include any change that this makes in the contact", "in the second cell, the contact's top layer has distorted, by up to 0.29 Å, as in a charge density wave that fits this cell or by the sheet's pull, while the slab's bottom was held flat, so the barriers include any change that this makes in the contact"]}, "run_times": ["starting structure from the learned potential PET-MAD, 2 runs (126 to 178 atoms): 32 to 148 s each on 16 vCPUs (AMD EPYC).", "r²SCAN+rVV10 relaxation in our DFT code, 3 runs (126 to 178 atoms): 2,405 to 5,594 s each on 60 vCPUs (AMD EPYC, Intel Xeon).", "r²SCAN+rVV10 single point in our DFT code, 2 runs (126 to 178 atoms): 384 to 451 s each on 60 vCPUs (AMD EPYC).", "r²SCAN+rVV10 single points on the whole and its two parts in our DFT code, 2 runs (126 to 178 atoms): 297 to 594 s each on 60 vCPUs (AMD EPYC).", "single point in r²SCAN+rVV10, in our DFT code (78 atoms): 214 s on 16 vCPUs (Intel Xeon).", "single point in r²SCAN+rVV10, in our DFT code (114 atoms): 205 s on 32 vCPUs (Intel Xeon)."]}